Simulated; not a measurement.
{"formula": "BaPd2F8", "space_group": "C2/m", "property": "orbital make-up of the electronic states", "method": {"name": "r²SCAN, with Löwdin's projections of the states", "program": "our DFT code", "known_error": "In our tests on 61 crystals, our DFT code and VASP agreed within 0.05 eV on a centre and 1 point on a share nine times in ten, but another choice of orbitals often changes a share by 10 to 60% of itself, and typically moves a centre by 0.1 eV, or by 0.3 for an early metal's d and 0.7 for a metal's p."}, "notes": ["Our DFT code projects the states on free atoms' orbitals, made orthogonal by Löwdin's method, and our own script averages over energy, so counts and shares are approximate.", "A shell's centre is the mean energy of the middle 80% of its filled states, over all its element's atoms, and its marks are the means around their 10% and 90% points. Its count includes its share of the bonds, so a formally empty shell has one too.", "What a shell has below the lowest energy that is counted, as in the 2s bands of N, O and F, is left out, so its count can be short.", "Energies are from the valence-band top, and states are counted down to −12 eV, or −17 for Ba 5p. A shell may have gaps between its marks, so its centre is a mean and needn't be a level. Weight in a distant band can pull a mark far out, and the centre too.", "The shares of the highest filled and the lowest empty state are means over any states that are degenerate with them. Those within 0.3 eV can differ, since a flatter band nearby can outweigh that state.", "The rest of the states lies in shells that aren't named, such as most elements' outer s, or in no orbital, as between the atoms. Most metals' empty p shells aren't projected on, so their neighbours' counts and shares take in part of that weight.", "The empty d shell of Ba is projected on for the shares, and not for the counts.", "The d shell of Ba is wide enough to take in part of the neighbours' states, so its weight in the filled states can be too high.", "These states are calculated without spin–orbit coupling, which would split Ba 5p.", "The remaining notes are on the crystal's structure and ground state.", "r²SCAN can choose the wrong magnetic order, or give one to a crystal that really has none."], "caution": "The crystal's structure or ground state is in some doubt; see the notes after the results.", "structure": {"cell": {"a": 9.693, "b": 8.212, "c": 4.459, "beta": 102.21}, "sites": [["Ba", "2a", 0, 0, 0], ["Pd", "4i", 0.381, 0, 0.7084], ["F", "4i", 0.1762, 0, 0.6324], ["F", "4i", 0.4045, 0, 0.2179], ["F", "8j", 0.1159, 0.2664, 0.2796]], "relaxed_in": "r²SCAN", "starting_structure": "a calculated one from the Alexandria database"}, "values": {"filled_shells": {"Ba 5p": {"electrons_per_atom": 5.9, "centre_eV": -9.86, "lower_mark_eV": -10.0, "upper_mark_eV": -8.6}, "Pd 4d": {"electrons_per_atom": 7.9, "centre_eV": -2.55, "lower_mark_eV": -5.6, "upper_mark_eV": -0.3}, "F 2p": {"electrons_per_atom": 5.6, "centre_eV": -3.09, "lower_mark_eV": -5.4, "upper_mark_eV": -0.9}}, "shares_within_0.3_eV_of_the_valence_band_top_percent": {"F 2p": 50, "Pd 4d": 48, "the rest": 2}, "shares_within_0.3_eV_of_the_conduction_band_bottom_percent": {"Pd 4d": 67, "F 2p": 28, "the rest": 5}, "shares_of_the_highest_filled_state_percent": {"F 2p": 55, "Pd 4d": 44, "the rest": 1}, "shares_of_the_lowest_empty_state_percent": {"Pd 4d": 69, "F 2p": 25, "the rest": 6}}, "ground_state": {"method": "r²SCAN", "program": "our DFT code", "energy_above_hull_meV_per_atom": 106, "magnetic_order": "antiferromagnetic"}, "notes_on_the_results": {"notes": ["The highest energy at which Ba 5p holds most of the states is −9.75 eV, and the next band begins 3.50 eV above that.", "The remaining notes are on the crystal's structure and ground state.", "Without a U, the gap in r²SCAN of a compound with moments on an open d shell can be several times too narrow."]}, "run_times": {"this_property": ["Our DFT code, r²SCAN single point with density of states, 2 runs (22 atoms, 4×4×4 k-mesh, 648-point k-mesh for the density of states, spin-polarised): 95 s to 1.7 min each on 16 vCPUs (AMD EPYC).", "Of these, the runs added for the analysis of the shells (methods run: r²SCAN) used 25 vCPU-minutes.", "Of these, the runs added for the analysis of the band edges (methods run: r²SCAN) used 28 vCPU-minutes.", "A calculation may also rest on runs that weren't added for it."]}}